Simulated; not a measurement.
{"formula": "Ca6In3Al", "space_group": "P2_1/m", "property": "orbital make-up of the electronic states", "method": {"name": "r²SCAN, with Löwdin's projections of the states", "program": "our DFT code", "known_error": "In our tests on 61 crystals, our DFT code and VASP agreed within 0.05 eV on a centre and 1 point on a share nine times in ten, but another choice of orbitals often changes a share by 10 to 60% of itself, and typically moves a centre by 0.1 eV, or by 0.3 for an early metal's d and 0.7 for a metal's p."}, "notes": ["Our DFT code projects the states on free atoms' orbitals, made orthogonal by Löwdin's method, and our own script averages over energy, so counts and shares are approximate.", "A shell's centre is the mean energy of the middle 80% of its filled states, over all its element's atoms, and its marks are the means around their 10% and 90% points. Its count includes its share of the bonds, so a formally empty shell has one too.", "Energies are from the Fermi level, and states are counted down to −17 eV. A shell may have gaps between its marks, so its centre is a mean and needn't be a level. Weight in a distant band can pull a mark far out, and the centre too.", "Densities of states are of both spins, and are converged to about 5%, except beside narrow peaks and in dips. Those at the Fermi level are averaged over about 0.1 eV, so beside a steep edge they take in its tail.", "The rest of the states lies in shells that aren't named, such as most elements' outer s, or in no orbital, as between the atoms. Most metals' empty p shells aren't projected on, so their neighbours' counts and shares take in part of that weight.", "The empty d shell of Ca is projected on for the shares, and not for the counts.", "The d shell of Ca is wide enough to take in part of the neighbours' states, so its weight at the Fermi level can be too high.", "These states are calculated without spin–orbit coupling, which would split In 5p."], "structure": {"cell": {"a": 9.435, "b": 5.481, "c": 12.213, "beta": 110.48}, "sites": [["Ca", "2e", 0.0242, 0.25, 0.4163], ["Ca", "2e", 0.2641, 0.25, 0.0013], ["Ca", "2e", 0.362, 0.25, 0.3328], ["Ca", "2e", 0.3937, 0.25, 0.627], ["Ca", "2e", 0.6503, 0.25, 0.1809], ["Ca", "2e", 0.8453, 0.25, 0.8336], ["In", "2e", 0.1066, 0.25, 0.7191], ["In", "2e", 0.7326, 0.25, 0.533], ["In", "2e", 0.9618, 0.25, 0.1262], ["Al", "2e", 0.5522, 0.25, 0.8928]], "relaxed_in": "r²SCAN", "starting_structure": "a calculated one from the Alexandria database"}, "values": {"filled_shells": {"In 5s": {"electrons_per_atom": 1.6, "centre_eV": -5.26, "lower_mark_eV": -6.7, "upper_mark_eV": -2.5}, "In 5p": {"electrons_per_atom": 3.1, "centre_eV": -1.42, "lower_mark_eV": -3.7, "upper_mark_eV": -0.4}, "Al 3p": {"electrons_per_atom": 3.2, "centre_eV": -1.19, "lower_mark_eV": -2.7, "upper_mark_eV": -0.2}}, "states_at_the_fermi_level_per_eV_per_atom": 0.36, "mean_states_per_eV_per_atom_in_ranges_from_the_fermi_level": {"−1.5 to 0 eV": 0.66, "−0.3 to 0 eV": 0.49, "0 to 0.3 eV": 0.42, "0 to 1.5 eV": 0.63}, "shares_at_the_fermi_level_percent": {"Ca 3d": 47, "In 5p": 26, "Al 3p": 17, "In 5s": 2, "the rest": 9}, "states_at_the_fermi_level_per_eV_per_atom_of_its_element": {"Ca 3d": 0.28, "In 5s": 0.023, "In 5p": 0.31, "Al 3p": 0.61}}, "ground_state": {"method": "r²SCAN", "program": "our DFT code", "energy_above_hull_meV_per_atom": 52, "magnetic_order": "none"}, "notes_on_the_results": {"notes": ["Within 1.5 eV of the Fermi level the density of states, per eV and atom and averaged over about 0.1 eV, is highest (0.96) at +1.25 eV. Within 1.5 eV of the Fermi level it is lowest (0.35) at +0.05 eV."]}, "run_times": {"this_property": ["Our DFT code, r²SCAN single point with density of states, 2 runs (20 atoms, 84 k-points, 576-point k-mesh for the density of states): 76 s to 3.0 min each on 16 vCPUs.", "Of these, the runs added for the analysis of the shells (methods run: r²SCAN) used 20 vCPU-minutes.", "Of these, the runs added for the analysis of the Fermi level (methods run: r²SCAN) used 48 vCPU-minutes.", "A calculation may also rest on runs that weren't added for it."]}}